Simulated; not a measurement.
{"formula": "TiO2", "space_group": "P4_2/mnm", "property": "point defect", "of": {"defect": "interstitial Mg"}, "method": {"name": "HSE06 supercell at one k-point, with the atoms relaxed from where r²SCAN left them after a search in PBEsol, and corrected for its size, with r²SCAN's changes of energy in a larger supercell of 192 atoms", "program": "VASP 6.6.1, with our DFT code for the band gap and the permittivities, and pydefect 0.10.1 for the correction", "known_error": "This sort of defect wasn't checked systematically, but donors' levels deeper than 0.1 eV were 0.3 eV from measured ones on average, and anion vacancies' 0.5 eV; those tests had no larger supercell and no relaxation in the hybrid. This method failed a later check on impurities of many sorts, though it would have passed without the cases in Ge. It missed 11 of 52 measured levels, and we allowed at most a fifth. With each missed one put at a band edge, it was off by 17% of the gap on average, and a guess of mid-gap by 24%. That leaves out 54 more, which it hadn't settled or hadn't been run for. Of the 33 in hosts other than Ge it missed 2, and was off by 9%, against that guess's 24%."}, "notes": ["Only its likeliest places were calculated, so a lower one may have been missed. Only the nearest neighbours are listed, so longer bonds may be left out.", "In such a compound of Ti, HSE06's gap may be too wide as well as too narrow, and the levels' depths err with it.", "The remaining notes are on the crystal's structure and ground state.", "A real form can lie above another if it is made at high pressure or temperature. DFT can also misrank two forms, as r²SCAN puts rutile above anatase, and hcp Co above bcc.", "The gap in r²SCAN is typically 20 to 30% too narrow, by our tests."], "caution": "Some of these results are doubtful; see the notes after them.", "structure": {"cell": {"a": 4.597, "c": 2.954}, "sites": [["Ti", "2a", 0, 0, 0], ["O", "4f", 0.3046, 0.3046, 0]], "relaxed_in": "r²SCAN", "starting_structure": "a measured one from the Crystallography Open Database"}, "values": {"host_band_gap_eV": 3.4, "stable_charges": [2, 1, 0], "further_charges_may_be_stable": true, "transition_levels": [{"charges": "+2/+1", "above_valence_band_eV": 3.23, "below_conduction_band_eV": 0.17}, {"charges": "+1/0", "above_valence_band_eV": null, "below_conduction_band_eV": null}], "capture_of_a_carrier": {"charge_before": 1, "captures": "hole", "zero_phonon_line_eV": 3.23, "relaxation_energy_eV": 0.85, "mean_phonon_energy_meV": 82, "huang_rhys_factor": 10.3, "classical_barrier_to_nonradiative_capture_eV": 1.67, "emission_peak_if_radiative_eV": 2.38, "emission_width_at_300_K_eV": 0.65}}, "ground_state": {"method": "r²SCAN", "program": "our DFT code", "energy_above_hull_meV_per_atom": 14, "magnetic_order": "none"}, "notes_on_the_results": {"notes": ["Charges from +2 to 0 were calculated, in a supercell of 78 atoms whose images lie 9.7 Å apart. There, at one mean-value k-point, away from Γ, VASP relaxed eight defect structures with PBEsol, and then, with r²SCAN, the best at each charge that the defect held. A relaxation stops, often at its first step in the second functional, once it is predicted to gain under 4 meV more in the first or 8 meV in the second, and that gain is counted. One that runs out of steps may have up to 50 meV left. The size correction (after Kumagai and Oba) uses a static permittivity of over 200.", "VASP then relaxed the perfect cell and two of the defect's structures in HSE06, on the same lattice. The perfect cell's atoms moved by up to 0.01 Å, which gained 0.03 eV, and the defect's structures were given the same moves beforehand. The valence-band top is the perfect cell's highest level, moved by r²SCAN's step from its k-point to the true top. The gap of 3.40 eV is HSE06's by our DFT code on r²SCAN's structure, plus the 0.02 eV by which relaxing widened it at the cell's k-point.", "With r²SCAN, VASP also relaxed the states that are stable or nearly so in a larger supercell, of 192 atoms whose images lie 13.0 Å apart, and corrected them likewise. That changed their energies by +0.02 eV at +2 and +0.01 eV at +1. HSE06 wasn't run in that cell, and its energies at those charges are given the same changes.", "As the Fermi level rises through the gap, the defect's charge goes from +2 to +1, then 0. (+2/+1) lies 3.23 eV above the valence-band top and 0.17 eV below the conduction-band bottom. (+1/0) isn't settled: at a charge of 0, a further electron may well be held like the one before it, but this method can't show by how much. It isn't known whether the defect can turn negative.", "Counting from the valence-band top, the study from r²SCAN's energies, in HSE06's gap of 3.38 eV on r²SCAN's structure, has (+2/+1) at 3.25 eV; (+1/0) not settled. That study's energy at a charge of +1 isn't plain r²SCAN's, whose self-interaction tends to spread a carrier. The trapped electron's energy is taken from its orbital, as calculated in the same structure without that carrier.", "At a charge of +2, it has 6 O at 1.87 to 2.08 Å. At a charge of +1, with one unpaired electron and 74% of the atoms' spin on one Ti, it has 6 O at 1.87 to 2.07 Å.", "The defect's own relaxation in HSE06 gained 0.04 eV at +2 and 0.08 eV at +1.", "At a charge of +1 the defect can capture a hole from the valence-band top, which frees 3.23 eV. The atoms then move, by 1.2 amu^½ Å in mass-weighted distance, and give 0.85 eV to phonons, so the emission peaks at 2.38 eV. Of that relaxation, 0.27 eV is the correction for the cell's size, mostly for the ions' polarisation beyond it. The motion and its forces are only those within the cell. By the forces that set off that motion, the phonons' mean energy is 82 meV, and so the Huang–Rhys factor is 10. That makes the band 0.62 eV wide at half its height in the cold, and 0.65 eV at 300 K. The two states' parabolas cross 1.7 eV up, which is the classical barrier to capture without light. Any error in HSE06's gap passes into these energies. Stiff modes rule the phonons' mean energy, so the Huang–Rhys factor is a lower bound. In our one test, HSE06 put the emission of C in GaN 0.6 eV too low.", "The functionals r²SCAN, HSE06 and DD-RSH-CAM agree that this defect can turn positive (a donor level), and that it is stable at a charge of +2, +1 and 0. A level counts here however deep it is, and needn't dope the crystal. Further charges may be stable in each. The one level that can be compared is (+2/+1): r²SCAN, HSE06 and DD-RSH-CAM put it 96%, 95% and 82% of the way up their gaps, and differ by 14% of the gap. Levels that aren't settled in r²SCAN, HSE06 or DD-RSH-CAM are left out of this comparison, and the functionals may differ more on those. These results aren't independent: each hybrid starts from r²SCAN's structures and spins and tries no other charge, and r²SCAN takes HSE06's band edges.", "The remaining notes are on the crystal's structure and ground state.", "The crystal lies 14 meV per atom above another structure of this formula, a measured one (COD 7206075) in space group I4_1/amd."]}, "run_times": {"this_property": ["Our DFT code, r²SCAN single point (6 atoms, 144 k-points): 5 s on 4 vCPUs (AMD EPYC).", "Our DFT code, HSE06 single point with band energies (6 atoms, 200 k-points, bands at 3 k-points): 17 s on 16 vCPUs (AMD EPYC).", "Our DFT code, r²SCAN single point with band energies (6 atoms, 490 k-points, bands at 4 k-points): 9 s on 4 vCPUs (Intel Xeon).", "Our DFT code, r²SCAN DFPT Γ-point phonons, permittivity and Born charges with their ground state (6 atoms, 216 k-points, further k-points of its own for the field's response): 23 s on 4 vCPUs (AMD EPYC).", "Our DFT code, r²SCAN DFPT Γ-point phonons with their ground state (6 atoms, 882 k-points): 14 s on 16 vCPUs (AMD EPYC).", "pydefect, finite-size charge corrections, 18 runs: 1 to 4 s each on 4 vCPUs (AMD EPYC), summing to 47 s.", "Its runs, timed or not, include those on the perfect crystal, and the semilocal search for the defect's structures."]}}